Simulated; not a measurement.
{"property": "binding of a point defect to a dislocation", "host": "BAs", "host_structure": "zinc-blende", "dislocation": "30° Shockley partial", "burgers_vector": "1/6⟨112⟩, 1.95 Å long", "line": "⟨110⟩", "glide_plane": "{111}", "core": "As core", "form": "glide set, with its core atoms paired along the line", "defect": "S in place of As", "series": ["Substitutes for As, and its vacancy, at the 30° Shockley partial (As core) in BAs, by defect", "S in place of As at the dislocations of BAs, by dislocation"], "definition": "The defect's energy in the perfect crystal less that at its best place found at the core, each over the same cell without it, so that a positive value means attraction. The defect is defined by the atoms added and removed, and may take any shape. The main value has the Fermi level at the middle of each method's own gap, and on each side the charge that HSE06 makes stable there, among those found. The cores' own bands keep their filling.", "cell": "A periodic cell of 576 atoms, 13.5 Å long along the line, has two straight dislocations of opposite sign, joined by a ribbon of intrinsic stacking fault. Each lies 16 Å from the nearest other, and the cell was strained to cancel its mean stress, except along the line. The two cores are chemically unlike, and can carry opposite charges, which shifts each one's electrostatic potential. One dislocation takes the defect.", "method": "Plane-wave PAW DFT in our DFT code, at 0 K, with no vibrations or spin–orbit coupling. Every run has a cutoff of 330 eV (the middle of its fade, and below the program's default for many elements), with our DFT code's larger frozen core for As, and Gaussian smearing of 0.01 eV. r²SCAN relaxed the structures, at its own lattice. The values in HSE06 and a dielectric-dependent r²SCAN hybrid (10.7% exact exchange, which is 1/ε∞ in r²SCAN) are single points on those. Each supercell's energy follows our DFT code's search for lower electronic states, magnetic ones included. The reference is a perfect supercell of 576 atoms with the same length along the line. Forces are under 0.02 eV/Å, at the k-point (¼, ¼, ¼). Charged cells have Kumagai and Oba's correction, with r²SCAN's static permittivity (a mean of 9.4), and the two cells are aligned by the potential at the atoms farthest from the cores. A charge counts only where our own test finds its carriers bound to the defect, and not spread through the cell or along a core. A carrier that only a hybrid's own relaxation would trap is missed.", "search": "At the core the learned potential PET-MAD made 62 relaxations, from unlike sites and from random leaps. At each charge of the main search another learned potential relaxed 40 starts. DFT relaxed 16 structures: the lowest of those and some sites picked for their strain or bonding, and at other charges its own lowest and some with a bond opened. The perfect crystal was searched likewise, with 4 in DFT.", "known_errors": "This kind of calculation missed its small check against measurements. In Si, r²SCAN binds neutral O 44% and neutral B 90% more strongly than measured, and neutral Au 53% more weakly, though measurements average over sites. A weaker check of sites, mostly against images of nitride alloys, passed with 9 of 10: in eight cases in GaN, AlN and diamond (four from one experiment) r²SCAN puts the solute on the observed side of the core, as its size alone would, and in GaN it picks the dislocation that gathers more Al, but not the one that gathers more Mg. Binding energies in other hosts, and the charge levels, are unchecked. In 15 repeats, a cell with 1.8 times the atoms changed r²SCAN's binding by 0.025 eV (3%) on average, and by up to 0.08 eV (20%) for a charged dopant in GaAs. In 5, a longer line changed it by 0.016 eV (1%) on average. In 29 random cases, two searches from different seeds, one twice as wide and neither with exchanges of atoms, gave main values within 0.05 eV in 25. For a vacancy and an interstitial in SiC they differed by 0.6 and 0.7 eV (19 and 66%). In 6 cases the energy at some charge differed by over 0.1 eV, so the other charges and the levels are less sure. On 67 bindings in 14 semiconductors, r²SCAN in VASP differed by 0.024 eV (2%) on average, and at most by 0.18 eV (43%), for Cu in InP. That leaves out five in which VASP ended in another spin state, and those in which it gave no value. In 58 tests of r²SCAN, PBEsol and RPBE on small cells, these settings gave forces within 0.5% of those at 600 eV with the default cores.", "doubts": ["A charged defect's binding here includes the electrostatic potential of a charged line, which depends on the distance to the other core, and in a real crystal on its screening.", "Some of these results are doubtful; see the notes after them."], "charge": {"at_the_core": -1, "in_the_perfect_crystal": 1}, "binding_energy_eV": {"r²SCAN": 1.89, "HSE06": 1.71, "dielectric-dependent r²SCAN hybrid": 1.88}, "agreement": "All find attraction. They span 0.18 eV, or 10% of their mean size.", "by_charge": {"+1": {"r²SCAN at the core": "4 B at 1.96–2.03 Å, 0.0 μB, and metastable, as freeing carriers to a band gains 0.43 eV", "r²SCAN in the perfect crystal": "4 B at 2.03 Å, 0.0 μB"}, "0": {"r²SCAN at the core": "4 B at 1.96–2.07 Å, 1.0 μB, and metastable, as freeing carriers to a band gains 0.90 eV", "r²SCAN in the perfect crystal": "leaves electrons in a band"}, "−1": {"r²SCAN at the core": "3 B at 1.92–1.94 Å, 0.0 μB", "r²SCAN in the perfect crystal": "leaves electrons in a band"}, "−3": {"r²SCAN at the core": "leaves electrons in a band", "r²SCAN in the perfect crystal": "not calculated"}}, "charge_levels": {"about": "Transitions between the charges that count, in eV above the perfect crystal's valence edge, so with no shallow, hydrogen-like ones. HSE06 has only the charges that r²SCAN makes stable, or nearly so, in or near its gap, at the core or in the crystal. The core's are given only within the window in which the clean core stays neutral, as judged by the clean array's bands and by opening a bond to trap two carriers.", "r²SCAN": {"crystal's_gap": 1.4, "in_the_perfect_crystal": "none found", "window": [0.11, 0.7], "at_the_core": "none found", "binding_eV_with_the_Fermi_level_at_the_window's_ends": [0.71, 1.89]}, "HSE06": {"crystal's_gap": 1.84, "in_the_perfect_crystal": "none found", "window": [0.12, 1.16], "at_the_core": "none found", "binding_eV_with_the_Fermi_level_at_the_window's_ends": [0.11, 2.19]}}, "by_place": {"about": "r²SCAN's binding at each unlike place that it relaxed, with the charge +1 there and in the perfect crystal. It leaves out 3 where the defect didn't hold that charge or the other dislocation changed, which may be lower.", "columns": ["x from the core's middle (Å)", "y", "the clean site's volume (% over the crystal's)", "nearest atoms", "binding (eV)"], "rows": [[0.9, -3.6, -4.6, "4 B at 1.96–2.03 Å", 0.06], [-9.4, 7.7, 0.0, "4 B at 2.02–2.04 Å", 0.02, "between the dislocations"]]}, "structures_in_r²SCAN": {"about": "Of the main states. Atoms are given in Å from the guest, with z along the line, and at the core y normal to {111}. The crystal's nearest neighbours are 2.07 Å apart. A Löwdin charge depends on its basis, and suits only a comparison of the two places.", "clean_core": {"period_ang": 6.77, "in_6.77_ang_of_line": {"rings_of_3_4_5_or_7_atoms": {"5": 3}, "atoms_without_their_four_usual_neighbours": {"As bonded to 1 As and 3 B": 2}}, "shortest_and_longest_bonds_ang": {"B–As": [2.01, 2.19], "As–As": [2.6, 2.6]}, "least_and_greatest_bond_angle_deg": [93, 125]}, "at_the_core": {"ang_from_the_core's_middle": 0.9, "side": "the extra half-plane's (compressed)", "clean_site's_Voronoi_volume_percent_over_the_crystal's": 12.8, "clean_site's_neighbours": {"As": 1, "B": 3}, "electron's_potential_energy_at_the_clean_site_over_the_far_atoms'_eV": -0.55, "nearest_atoms": "3 B at 1.92–1.94 Å", "ang_off_its_site": 0.22, "host_atoms_that_moved_over_0.3_bonds": 1, "Lowdin_charge_e": 0.35, "moment_added_to_the_cell_muB": 0.0, "charge_correction_eV": 0.09, "atoms": ["S 0.00 0.00 0.00", "B 0.02 -1.91 0.15", "B 1.74 0.83 -0.13", "B -1.68 0.84 0.49", "As -2.72 0.18 -1.24", "As 2.75 0.18 1.60", "As 0.97 -2.61 -1.58", "As -1.92 -2.60 0.30", "As 2.77 0.18 -1.81", "As 1.56 2.90 -0.46", "As 0.96 -2.60 1.84", "As -1.48 2.93 0.81", "As -2.72 0.18 2.17", "B -1.70 0.87 -2.93", "As 0.02 0.01 -3.66", "B -2.85 -1.90 -1.36"]}, "in_the_perfect_crystal": {"nearest_atoms": "4 B at 2.03 Å", "ang_off_its_site": 0.0, "host_atoms_that_moved_over_0.3_bonds": 0, "Lowdin_charge_e": 0.62, "moment_added_to_the_cell_muB": 0.0, "charge_correction_eV": 0.1, "atoms": ["S 0.00 0.00 0.00", "B 1.91 0.68 0.00", "B 0.00 -2.03 0.00", "B -0.96 0.68 -1.66", "B -0.96 0.68 1.66", "As 2.91 -0.01 1.70", "As 0.98 -2.74 1.70", "As 2.91 -0.01 -1.70", "As 0.98 -2.74 -1.70", "As 1.93 2.76 0.00", "As -0.97 2.76 -1.68", "As -0.97 2.76 1.68", "As -2.93 -0.01 -1.68", "As -2.93 -0.01 1.68", "As -1.96 -2.74 0.00", "As 0.01 -0.01 3.38", "As 0.01 -0.01 -3.38"]}}, "notes_on_the_results": {"doubts": ["In r²SCAN the clean cell would itself take up charge at that Fermi level, so the neutral line isn't the true reference there."]}, "run_times": ["r²SCAN relaxation of the host alone in the dipole's cell, with a search for lower electronic states, in our DFT code (576 atoms): 33 s on one H100.", "a search of a defect's sites and shapes, with the learned potential PET-MAD, 2 runs (576 atoms): 202 to 353 s each on 16 vCPUs (AMD EPYC).", "r²SCAN relaxation of the defect in the dipole's cell, with a search for lower electronic states, in our DFT code, 16 runs (576 atoms): 21 to 39 s each on one H100.", "relaxations with a learned potential, and not DFT, 7 runs (576 atoms): 3 to 10 s each on one shared H100.", "r²SCAN relaxation of the host after the guest has left, in the dipole's cell, with a search for lower electronic states, in our DFT code, 2 runs (576 atoms): 20 to 25 s each on one H100.", "HSE06 single point of the defect in the dipole's cell, with a search for lower electronic states, in our DFT code, 2 runs (576 atoms): 35 to 36 s each on one H100.", "HSE06 single point of the host alone in the dipole's cell, with a search for lower electronic states, in our DFT code (576 atoms): 39 s on one H100.", "r²SCAN relaxation of carriers that the clean core traps, in the dipole's cell, with a search for lower electronic states, in our DFT code, 2 runs (576 atoms): 25 to 28 s each on one H100.", "HSE06 single point of carriers that the clean core traps, in the dipole's cell, with a search for lower electronic states, in our DFT code (576 atoms): 38 s on one H100.", "dielectric-dependent r²SCAN hybrid single point of the defect in the dipole's cell, with a search for lower electronic states, in our DFT code (576 atoms): 44 s on one H100.", "dielectric-dependent r²SCAN hybrid single point of the host alone in the dipole's cell, with a search for lower electronic states, in our DFT code (576 atoms): 48 s on one H100.", "r²SCAN relaxation of the host alone in the perfect supercell, with a search for lower electronic states, in our DFT code (576 atoms): 20 s on one H100.", "r²SCAN relaxation of the defect in the perfect supercell, with a search for lower electronic states, in our DFT code, 4 runs (576 atoms): 20 to 38 s each on one H100.", "HSE06 single point of the defect in the perfect supercell, with a search for lower electronic states, in our DFT code (576 atoms): 35 s on one H100.", "HSE06 single point of the host alone in the perfect supercell, with a search for lower electronic states, in our DFT code (576 atoms): 38 s on one H100.", "dielectric-dependent r²SCAN hybrid single point of the defect in the perfect supercell, with a search for lower electronic states, in our DFT code (576 atoms): 46 s on one H100.", "dielectric-dependent r²SCAN hybrid single point of the host alone in the perfect supercell, with a search for lower electronic states, in our DFT code (576 atoms): 47 s on one H100."]}